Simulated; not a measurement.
{"formula": "Nb7B4C4", "space_group": "Immm", "property": "surface energy and work function", "of": {"face": "(0 1 1)", "termination": "B, with B at 0.09 Å and Nb at 0.38 Å beneath it as cut"}, "method": {"name": "r²SCAN on a slab", "program": "dft", "known_error": "In our r²SCAN tests, work functions were 0.2 eV too low on average and up to 0.7 (37 faces of 16 crystals), and five elements' mean surface energies within 21% of measurement; compounds' are untested."}, "notes": ["The surface stress is rough: in our test on one face of a metal, it went from 0.8 to 1.9 N/m with the mesh and the thickness.", "The cut parts a slightly buckled plane of atoms, and a face that ends in the whole plane can have very different values.", "The cut breaks 33.3 Nb–Nb (3.10 to 3.23 Å), 23.5 Nb–B (2.36 to 2.46 Å), 15.7 Nb–C (2.25 Å) and 2.0 B–B (1.83 Å) bonds per nm², for the two new faces together.", "The slab is bare and stoichiometric. A learned potential (PET-OMat) chose its cut and starting positions, from which r²SCAN relaxed it. A reconstruction may have been missed, and no other thickness was tried."], "structure": {"cell": {"a": 3.148, "b": 3.225, "c": 32.293}, "sites": [["Nb", "2a", 0, 0, 0], ["Nb", "4j", 0.5, 0, 0.0816], ["Nb", "4j", 0.5, 0, 0.2142], ["Nb", "4j", 0.5, 0, 0.3527], ["B", "4i", 0, 0, 0.4717], ["B", "4j", 0.5, 0, 0.4424], ["C", "4j", 0.5, 0, 0.1473], ["C", "4j", 0.5, 0, 0.2848]], "relaxed_in": "r²SCAN", "starting_structure": "a measured one from the Crystallography Open Database", "slab": {"atoms": 60, "thickness_A": 12.8, "surface_cell": {"a": 3.15, "b": 16.3, "gamma": 84.5}}}, "values": {"surface_energy_J_per_m2": 3.4, "work_function_eV": 3.96, "tensile_surface_stress_averaged_over_directions_N_per_m": 1.3, "outer_atoms_move_out_from_slab_middle_A": {"B": -0.05}}, "ground_state": {"method": "r²SCAN", "program": "dft", "energy_above_hull_meV_per_atom": 0, "magnetic_order": "none"}, "run_times": {"this_property": ["The learned potential PET-OMat, first guess at the structure, which DFT may not use (15 atoms): 10 s on 4 vCPUs (AMD EPYC).", "The learned potential PET-OMat, screening and relaxations of candidate slabs, 3 runs (at most 112 atoms): from 33 s (1 face) to 2.1 min (16 faces) on 16 vCPUs, summing to 3.2 min.", "r²SCAN relaxation in a fixed cell, 3 runs (cell with vacuum): from 9 s (15 atoms, 144 k-points, 5 steps) to 2.0 min (60 atoms, 36 k-points, 7 steps) on 16 vCPUs (AMD EPYC), summing to 4.1 min.", "r²SCAN single point, 2 runs (15 atoms): 33 s (306 k-points, cell with vacuum) and 3.7 min (1,530 k-points) on 4 vCPUs (Intel Xeon).", "r²SCAN single point, 4 runs: from 40 s (15 atoms, 1,428 k-points) to 92 s (60 atoms, 68 k-points, cell with vacuum) on 16 vCPUs (AMD EPYC), summing to 4.3 min.", "Together these used 3.4 vCPU-hours.", "These runs were for 3 cuts of its faces together."]}}